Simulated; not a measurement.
{"formula": "FeTe2O5Br", "space_group": "P2_1/c", "property": "relaxed structure and ground state", "method": {"name": "AM05", "program": "VASP 6.6.1", "in_general": "The crystal is relaxed with density functional theory in VASP, a plane-wave PAW code, using AM05, a GGA functional, with spin. DFT starts from a learned potential's guess (PET-MAD or PET-OMat) where that lies near the starting structure, and from the starting structure too where the guess goes far. A few collinear magnetic orders are tried wherever a moment survives, and the relaxation keeps the starting symmetry unless such an order lowers it. All this is at 0 K, for perfectly ordered crystals, without zero-point energy, spin–orbit coupling, a Hubbard U or long-range dispersion forces. VASP gives the energies, forces and stresses, and our own optimiser moves the atoms and the cell, with the stress corrected for the finite cutoff."}, "structure": {"cell": {"a": 13.471, "b": 6.628, "c": 14.385, "beta": 108.19}, "sites": [["Fe", "4e", 0.0621, 0.2081, 0.1467], ["Fe", "4e", 0.1161, 0.0008, 0.4765], ["Te", "4e", 0.1136, 0.6871, 0.2131], ["Te", "4e", 0.1948, 0.5189, 0.5236], ["Te", "4e", 0.2791, 0.2161, 0.3629], ["Te", "4e", 0.3623, 0.0293, 0.6386], ["Br", "4e", 0.3844, 0.6383, 0.7774], ["Br", "4e", 0.434, 0.7212, 0.0419], ["O", "4e", 0.007, 0.2371, 0.2511], ["O", "4e", 0.0376, 0.5136, 0.104], ["O", "4e", 0.0879, 0.7037, 0.4506], ["O", "4e", 0.1003, 0.5727, 0.6368], ["O", "4e", 0.1114, 0.2165, 0.0205], ["O", "4e", 0.1847, 0.0201, 0.3805], ["O", "4e", 0.2078, 0.2215, 0.7281], ["O", "4e", 0.2093, 0.0454, 0.8941], ["O", "4e", 0.2273, 0.5941, 0.0922], ["O", "4e", 0.3337, 0.2341, 0.5446]], "relaxed_in": "AM05", "starting_structure": "a measured one from the Crystallography Open Database", "before_relaxation": {"space_group": "P2_1/c", "cell": {"a": 13.396, "b": 6.597, "c": 14.29, "beta": 108.12}, "sites": [["Fe", "4e", 0.0621, 0.2052, 0.1437], ["Fe", "4e", 0.1178, 0.0015, 0.4757], ["Te", "4e", 0.1083, 0.6904, 0.2137], ["Te", "4e", 0.197, 0.5167, 0.5191], ["Te", "4e", 0.2802, 0.2119, 0.3582], ["Te", "4e", 0.3624, 0.0342, 0.6384], ["Br", "4e", 0.3824, 0.6451, 0.7782], ["Br", "4e", 0.4348, 0.7174, 0.0434], ["O", "4e", 0.0119, 0.2437, 0.2538], ["O", "4e", 0.037, 0.5127, 0.1031], ["O", "4e", 0.089, 0.7015, 0.4479], ["O", "4e", 0.0973, 0.5774, 0.6362], ["O", "4e", 0.111, 0.2134, 0.0186], ["O", "4e", 0.1872, 0.0172, 0.3778], ["O", "4e", 0.2097, 0.2294, 0.7245], ["O", "4e", 0.2108, 0.0527, 0.8921], ["O", "4e", 0.2281, 0.5882, 0.0908], ["O", "4e", 0.3348, 0.2381, 0.545]]}}, "values": {"volume_Å3_per_atom": 16.95, "density_g_per_cm3": 5.13, "band_gap_eV": 0.78, "least_direct_gap_eV": 0.86, "magnetic_order": "ferrimagnetic", "net_spin_moment_μB_per_formula_unit": 0.0, "largest_atomic_spin_moment_μB": 3.59}, "measured": ["Measured at 291 K: a = 13.396 Å, b = 6.597 Å, c = 14.290 Å and β = 108.12° (Becker et al., Journal of the American Chemical Society, 2006; COD 4101394). The relaxed volume is 1.7% larger. In the measured cell, the relaxed fractional coordinates put every atom within 0.09 Å of its measured place."], "notes_on_the_results": {"notes": ["Relaxed FeTe₂O₅Br: space group P2_1/c, 72 atoms in the primitive cell, 16.95 Å³ per atom, 5.13 g/cm³", "Neighbours: Fe1 has 6 O at 1.88 to 2.12 Å [FeO₆ octahedron, uneven bonds, angles 78 to 110°]. Fe2 has 6 O (5 at 1.89 to 2.03 and 1 at 2.39 Å) [FeO₆ octahedron, uneven bonds, angles 74 to 104°]. Te1 has 3 O (1 at 1.88, 1 at 1.91 and 1 at 1.96 Å) [TeO₃ trigonal pyramid]. Te2 has 4 O (3 at 1.91 to 1.98 and 1 at 2.39 Å) [TeO₃ trigonal pyramid]. Te3 has 4 O (3 at 1.89 to 1.96 and 1 at 2.49 Å) and 1 Br at 3.18 Å [TeO₃ trigonal pyramid]. Te4 has 2 O at 1.87 and 1.91 Å (96° apart) and 3 Br (1 at 2.54, 1 at 3.23 and 1 at 3.32 Å) [TeO₂Br trigonal pyramid]. Br1 has 3 Te (1 at 3.18, 1 at 3.23 and 1 at 3.32 Å). Br2 has 1 Te at 2.54 Å. O1, O6, O7 and O9 have 1 Te at 1.88 to 1.92 Å and 1 Fe at 1.88 to 2.00 Å (Te–O–Fe 123 to 142°). O2 has 1 Te at 1.96 Å and 3 Fe (1 at 2.03, 1 at 2.11 and 1 at 2.39 Å). O3 and O5 have 1 Te at 1.91 to 1.93 Å and 2 Fe at 1.99 to 2.12 Å. O4 has 2 Te at 1.91 and 2.39 Å and 1 Fe at 1.95 Å. O8 has 2 Te at 1.96 and 1.98 Å (126° apart). O10 has 2 Te at 1.87 and 2.49 Å (131° apart). The shortest Fe–Fe distance is 3.16 Å.", "Elemental O couldn't be calculated in AM05, so there is no formation energy.", "Magnetism: undecided, since a doubled cell would be over our limit of 80 atoms, and so no order that alternates from cell to cell was tried. The results here are for the lowest order that was found without doubling the cell, which is ferrimagnetic, with no net moment. Its opposed Fe moments are equal, as in an antiferromagnet, and it counts as ferrimagnetic only because no symmetry relates their sites. Spins are opposed in all of the Fe1–Fe2 pairs at 3.16 Å and in all at 3.37 Å. The moments within atomic spheres, whose radii are about 0.4 of each atom's shortest bond and so grow with it, are Fe1 3.59, Fe2 −3.59, O1 0.16, O3 −0.04, O4 0.11, O5 −0.04, O6 −0.17, O7 0.10, O9 −0.10 μB.", "This is the lowest state found from eight collinear starts. On the structure relaxed from parallel spins, rougher runs with fewer k-points give the states these energies in meV per Fe, by the share of Fe1–Fe2 pairs that are opposed: this order (all at 3.16 Å, all at 3.37 Å and all at 4.77 Å), −60; all at 3.16 Å, all at 3.37 Å and none at 4.77 Å, −56; none at 3.16 Å, all at 3.37 Å and all at 4.77 Å, −45; none at 3.16 Å, all at 3.37 Å and none at 4.77 Å, −38; parallel, 0. With the full k-points, this state lies 60 meV per Fe below parallel spins. Relaxing this state failed or led to another, so its structure is not its own minimum. The list leaves out further states, from −38 up.", "Band gap (AM05): 0.78 eV, from the top of the valence bands at a point near k = (0, 0.46, 0) in the spin of the negative moments to the bottom of the conduction bands at the zone-boundary point k = (0.5, 0, 0) in the other. The least direct gap within one spin is 0.86 eV, at a point near k = (0, 0.43, 0). Here k is in the reciprocal axes of the conventional cell."]}, "run_times": {"this_calculation": ["The learned potential PET-OMat, first guess at the structure, which DFT may not use (72 atoms): 17 s on 4 vCPUs (AMD EPYC).", "VASP, AM05 single point, 14 runs (72 atoms): from 14 min (12 k-points, light settings) to 91 min (32 k-points, spin-polarised) on 32 vCPUs, summing to 7.9 h.", "The learned potential PET-OMat, finite-difference Hessian to precondition DFT's relaxation, 6 runs (72 atoms): 26 to 43 s each on 4 vCPUs (AMD EPYC), summing to 3.3 min.", "VASP, AM05 relaxation, 2 runs (72 atoms, spin-polarised): 7.2 h (12 k-points, 6 steps) and 9.9 h (24 k-points, 4 steps) on 32 vCPUs (AMD EPYC).", "VASP, AM05 relaxation, unfinished, 2 runs (72 atoms, 12 k-points, spin-polarised): 10 h each on 32 vCPUs (AMD EPYC).", "VASP, AM05 relaxation, unconverged (72 atoms, 12 k-points, 26 steps): 9.6 h on 32 vCPUs (AMD EPYC).", "VASP, AM05 relaxation, with its SCF unconverged, 2 runs (72 atoms, 12 k-points): 5.2 to 6.3 h each on 32 vCPUs (AMD EPYC).", "VASP, check of an input that wasn't run, unfinished: 4 s on 32 vCPUs (AMD EPYC).", "VASP, AM05 single point with band energies (72 atoms, 24 k-points, bands at 100 k-points, spin-polarised): 7.0 h on 32 vCPUs (AMD EPYC).", "Together these used 2338 vCPU-hours."]}}